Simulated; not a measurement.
{"title": "Selective deposition: Hf(MeCp)₂Me(OMe) [methoxo(methyl)bis(methylcyclopentadienyl)hafnium] on a layer of the inhibitor hexyne [3-hexyne] on bare Cu(111)", "layer": {"each_molecule_binds_by": "hexyne → C₆H₉* + ½ H₂", "molecules_in_the_full_cell": 4, "molecules_per_nm2": 2.7, "note": "The layer is taken as given here, whether or not it would form and last at a process's temperature."}, "notation": "A star marks what is bound to the surface, and an inhibitor's group is written as its formula in square brackets.", "series": [{"series": "Selective deposition: Hf(MeCp)₂Me(OMe) [methoxo(methyl)bis(methylcyclopentadienyl)hafnium] on a layer of hexyne [3-hexyne] on each surface", "what_changes": "the surface"}, {"series": "Selective deposition: each precursor on a layer of hexyne [3-hexyne] on bare Cu(111)", "what_changes": "the precursor"}, {"series": "Selective deposition: Hf(MeCp)₂Me(OMe) [methoxo(methyl)bis(methylcyclopentadienyl)hafnium] on a layer of each inhibitor on bare Cu(111)", "what_changes": "the inhibitor"}], "method": {"slab": "The slab was cut from the bulk crystal, with 4 atomic layers. The lowest 2 are held at the bulk's places. Its pattern was then repeated in a wider cell. Learned potentials proposed the layer's packing. For this record DFT relaxed all but the 54 held atoms of the slab's 168 (Cu₁₀₈C₂₄H₃₆), in a periodic cell of 13.08 by 13.08 Å at 120° (1.48 nm²) that is 30 Å high. Those atoms and that height are the full layer's.", "dft": "Plane-wave PAW DFT, with a cutoff of 540 eV (around which the plane waves fade out), a 2×2 mesh of k-points shifted from Γ by 0.5 and 0.5 of a step, Gaussian smearing of 0.2 eV and a dipole correction. Each gas is one molecule in a box, at the same cutoff. Structures were converged on r²SCAN+rVV10's own forces, to 0.05 eV/Å, or at worst 0.1, unless a doubt says otherwise, by our optimiser, in which a learned potential only chooses the next point. Each energy is then a single point with a search for lower electronic states, magnetic ones included. The values in optB88-vdW and rev-vdW-DF2 are such single points on r²SCAN+rVV10's structures, and not those methods' own minima or saddles.", "search": "The structures were proposed by the potential PET-MAD (PET-MAD-S 1.6, learned from r²SCAN without spin), with D3(BJ) added. For binding, the whole precursor was dropped on the layer from up to 28 starts, and the lowest were briefly annealed with the layer. A reaction's own start counts as bound too, unless the potential's way in to it has a hump that would hinder it. A lower start behind such a hump is noted, or listed as a reaction if it binds by over 1.8 eV. Each search's energies count from the lowest, in DFT, of a few forms of the layer alone, among them any lower one that it had itself made. These reactions were searched, unless a note says otherwise: the sort that is fastest on the clean face and up to two others, at the roomiest places that the layer leaves, and the likeliest of a few sorts of attack on the inhibitor. For each, the precursor was lowered into the layer from up to 28 starts, held with its bonds half made, and annealed. The lowest structures were climbed to saddles, or scanned along those bonds. Where the top was low, the precursor was also drawn back out by stages, to look for a higher point on its way in. DFT then converged the best path's top and its products, but didn't follow the path between them. A saddle has a negative curvature in DFT along the reacting bonds, and may have soft unstable motions besides. Where none was reached, the top is a structure that springs held, without the springs' energy, which can lie above or below the true saddle. Where the way in has a top too, the values are for the one whose free energy at 500 K is estimated to be higher, and each rate takes whichever is higher by its own method and temperature. A second learned potential also annealed some of the best structures, and its structure is used where DFT found that clearly lower. A lower pose or path, or another reaction altogether, may exist.", "warnings": "The optimiser's points go through the program's interface for dynamics, which can warn of a trajectory's energy whenever the search jumps to an unrelated structure. A real change of electronic state at a given structure shows against its single point, and is then listed as a doubt.", "states": "All of these are r²SCAN+rVV10's, unless a key names another method. An atom's number is its place in the cell, and a bonded neighbour is any atom within about 1.3 times the sum of the covalent radii, which at a saddle can be a mere contact. Energies count from the surface before the step, with any arriving gas far away. Atoms' moments are Hirshfeld's. The dipole is the whole cell's, and is positive where its positive end is on top. The room above a site is the mean distance to the inhibitors' nearest heavy atom from points 1.5, 3 and 4.5 Å above it, each counted up to 6 Å. Positions are those of the precursor and the atoms that hold it, with the vacuum along +z.", "rates": "Rates are by transition-state theory, from each named method's energies on r²SCAN+rVV10's structures, with a value for each temperature. The spread is the range of the methods' logarithms. rev-vdW-DF2 and optB88-vdW are close kin, so their agreement shows little. Gases are ideal, with their translation, rigid rotation, symmetry number and spin. Estimated vibrations come from a rule of ours, which turns a gas's rigid motions into soft vibrations and is fitted to calculated ones, so their prefactors are only typical ones. On 919 calculated states, most of them outside that fit, it misses the free energy's thermal part by 12% on average (about 13-fold in a rate at 280 °C), and by far more with bulky ligands, so it's shifted to match a like calculated state where there is one. For a bulky precursor that is bonded or reacting on an insulator's layer, that shift instead comes from fits of ours to how tightly its structure is held, made on about 4,000 calculated states. With each face left out in turn, they miss those states' thermal part by 5% on average (about threefold in a rate at 250 °C). They're less sure in the most crowded states, and at a top that is no saddle. On a conductor's layer the same fits are used, and are less sure, since they were made on insulators. They're corrected there by half of their mean miss on the clean face, for that precursor or else for others. Every site is taken to cover 0.2 nm², to match the calculated one, to ignore its neighbours and to trap each molecule that strikes it while it's empty. Desorption follows from that by detailed balance. “At once” marks a constant over kT/h, about 10¹³ s⁻¹, where this theory fails and no spread is given. A reaction's rate is how fast an unreacted site is converted for good, if that were its only reaction. A product can fall back until its by-product leaves, or until a further step uses it up, which is assumed to take a second. Only the time that a site spends unreacted is counted, so a rate can exceed that step's. The rate includes the wait for a molecule, so it can't exceed the collisions, and methods that all reach that limit may still differ on the barrier. Tunnelling, other conformers and a weakly bound molecule's free gliding are left out, so the spread isn't the whole error. These are single steps on an ideal face, and not rates of growth."}, "known_errors": ["This method's transition states missed our check against measurements: r²SCAN+rVV10 put 18 of 19, mostly of small molecules on silicon and metals, lower against the gas than experiments do, and was off by 0.38 eV on average (76% of their mean size, or 3.7 decades in a rate at 250 °C), and rev-vdW-DF2 by 0.30 eV (59%). A second check judged r²SCAN+rVV10's mean errors by pass marks that we fixed beforehand. Its measurements are mostly of small molecules, and its desorptions mostly of weakly bound ones, near 200 K. The 55 free-energy barriers to desorption from metals were 22% off, mostly too high, which passes, but is no better than guessing one value for all (rev-vdW-DF2 was 30% off, mostly too low, and misses). Without Au and Ag r²SCAN+rVV10's error is 32%, which would miss. The 31 on bare oxides and graphite were 18% off, which passes (rev-vdW-DF2 was 29% off, and misses). The 20 prefactors of desorption were 1.5 decades off, mostly too high, which only just passes, but is no better than guessing one value for all. The 16 free-energy barriers to a first reaction on metals were 26% off, mostly too low, which misses (rev-vdW-DF2 was 26% off, mostly too low, and misses). The 14 free-energy barriers to a layer's decomposition on metals were 51% off, mostly too high, which misses, and is no better than guessing one value for all (rev-vdW-DF2 was 50% off, and misses). The worst was four times too high, in a perfect layer that left its fragments no free site, and 3 more layers gave no value. The 10 chances that a precursor reacts at a collision were 4.2 decades off, too high in 8, which misses, and is no better than guessing one value for all (rev-vdW-DF2 was 4.0 decades off, too high in 8, and misses). About half of those references are our estimates from the dose that saturates a face, whereas the calculation is for its best site. The 12 chances that H₂ or CH₄ reacts at a collision with a metal were 1.6 decades off, too high in 12, which passes (rev-vdW-DF2 was 1.0 decades off, too high in 10, and passes). The 43 full layers' densities were 27% off, which misses. On metals the outcome was right for 42 of 43 molecules that react on heating, and 18 of 27 that leave whole, which misses. Another 5 of its slowest cases hadn't ended. No rate was checked for a precursor of Mo, Ru or Hf, on a native oxide, or for any precursor on a layer.", "The layer is one packing in a small periodic cell, on an ideal slab, and a missing molecule repeats in every cell. A real layer has a range of gaps, and boundaries and dirt, and can spread aside to make room. A co-reactant can also change it, as by hydrolysing a silane's remaining ligands. So these numbers don't say whether a real film grows. No barrier in a layer has been checked against a measurement.", "Forty cases on layers were searched again, from another seed and with twice the effort. In r²SCAN+rVV10, 76 bound states moved by 0.06 eV on average (5% of the binding), and three were lower by 0.2 to 0.9 eV. 126 reactions' tops moved by 0.15 eV (13% of their mean distance from the gas's level): 12 were lower by 0.2 to 1.3 eV, and 14 higher by 0.2 to 1.0. So the fastest rate at 250 °C moved over a hundredfold on 17 of 75 faces. Both searches share their potentials and their rules for sites, and can miss the same path.", "Outside the rates, energies are electronic ones, extrapolated to no smearing, with no zero-point, thermal or entropy terms and no spin–orbit coupling. They hold for this slab and coverage, and the slab's size wasn't varied for this case.", "These are calculated steps on ideal slabs, and no forecast of whether or where a film grows, even where the methods agree. A rule that we built on such steps called 22 of 50 published cases of selective deposition rightly (44%), where always saying “no selectivity” gets 25."], "on_the_full_layer": {"the_layer_alone": {"room_above_the_roomiest_site_Å": 2.8, "work_function_eV": 3.19, "dipole_e_Å": 1.44}, "binding": {"value": {"quantity": "adsorption energy of the whole precursor, which is negative where it binds", "eV": {"r²SCAN+rVV10": -0.72, "optB88-vdW": -0.91, "rev-vdW-DF2": -0.62}, "agreement": "The slab's 3 methods with dispersion agree on the sign, and span 0.29 eV, or 40% of r²SCAN+rVV10's value."}, "held_by": "no bond or hydrogen bond, going by distances", "shortest_distances_Å": {"its H to an inhibitor's H": 2.23}, "height_of_its_Hf_above_the_undisturbed_layer's_highest_heavy_atom_Å": 3.0, "bader_charge_of_the_bound_molecule_e": 0.0}, "reactions": [{"sort": "scission of its Hf–Me bond", "equation": "Hf(MeCp)₂Me(OMe) → Hf(MeCp)₂(OMe)* + Me*"}], "not_searched": ["No attack on the inhibitor was searched, since none of the usual sorts suits it and this precursor.", "The clean face's reaction Hf(MeCp)₂Me(OMe) → C₁₄H₁₉HfO* + H*, by C–H scission wasn't searched here."], "rates": {"celsius": [150, 250, 350], "gas_pressure_Pa": 10, "log10_collisions_with_a_site_per_second": [4.1, 4.1, 4.0], "the_whole_molecule": {"vibrations": "estimated", "entropy_of_adsorption_J_per_mol_K_at_250_C_and_1_bar": -209, "desorption": {"log10_prefactor_per_second_at_250_C": 18.8, "arrhenius_activation_energy_eV_at_250_C": {"r²SCAN+rVV10": 0.61, "optB88-vdW": 0.8}, "log10_rate_constant_per_second": {"r²SCAN+rVV10": [11.5, 12.9, "at once"], "rev-vdW-DF2": [12.7, "at once", "at once"], "optB88-vdW": [9.3, 11.1, 12.3], "spread": [3.4, null, null]}}, "log10_share_of_sites_taken_if_it_did_not_react": {"r²SCAN+rVV10": [-7.4, -8.8, -9.8], "rev-vdW-DF2": [-8.6, -9.8, -10.6], "optB88-vdW": [-5.1, -7.0, -8.3], "spread": [3.5, 2.8, 2.3]}}, "reactions": [{"equation": "Hf(MeCp)₂Me(OMe) → Hf(MeCp)₂(OMe)* + Me*"}]}}, "on_the_layer_with_one_molecule_missing": {"the_layer_alone": {"room_above_the_roomiest_site_Å": 3.1, "work_function_eV": 3.39, "dipole_e_Å": 1.29}, "binding": {"value": {"quantity": "adsorption energy of the whole precursor, which is negative where it binds", "eV": {"r²SCAN+rVV10": -1.03, "optB88-vdW": -1.17, "rev-vdW-DF2": -0.84}, "agreement": "The slab's 3 methods with dispersion agree on the sign, and span 0.33 eV, or 32% of r²SCAN+rVV10's value."}, "held_by": "no bond or hydrogen bond, going by distances", "shortest_distances_Å": {"its H to the face's Cu": 2.4}, "height_of_its_Hf_above_the_undisturbed_layer's_highest_heavy_atom_Å": 1.5, "bader_charge_of_the_bound_molecule_e": 0.01}, "reactions": [{"sort": "scission of its Hf–Me bond", "equation": "Hf(MeCp)₂Me(OMe) → Hf(MeCp)₂(OMe)* + Me*", "outcome": "Its products didn't keep their bonds as DFT relaxed them."}], "not_searched": ["No attack on the inhibitor was searched, since none of the usual sorts suits it and this precursor.", "The clean face's reaction Hf(MeCp)₂Me(OMe) → C₁₄H₁₉HfO* + H*, by C–H scission wasn't searched here."], "rates": {"celsius": [150, 250, 350], "gas_pressure_Pa": 10, "log10_collisions_with_a_site_per_second": [4.1, 4.1, 4.0], "the_whole_molecule": {"vibrations": "estimated", "entropy_of_adsorption_J_per_mol_K_at_250_C_and_1_bar": -209, "desorption": {"log10_prefactor_per_second_at_250_C": 18.8, "arrhenius_activation_energy_eV_at_250_C": {"r²SCAN+rVV10": 0.92, "rev-vdW-DF2": 0.73, "optB88-vdW": 1.05}, "log10_rate_constant_per_second": {"r²SCAN+rVV10": [7.8, 9.9, 11.3], "rev-vdW-DF2": [10.1, 11.8, 12.9], "optB88-vdW": [6.2, 8.6, 10.2], "spread": [3.9, 3.2, 2.7]}}, "log10_share_of_sites_taken_if_it_did_not_react": {"r²SCAN+rVV10": [-3.7, -5.9, -7.3], "rev-vdW-DF2": [-6.0, -7.7, -8.8], "optB88-vdW": [-2.1, -4.5, -6.2], "spread": [3.9, 3.2, 2.6]}}}, "notes_on_the_results": {"doubts": ["No reaction with lasting products was found, which doesn't show that there is none."]}}, "run_times": ["annealing of the layer with the learned potential PET-MAD and D3(BJ), 2 runs (153 to 168 atoms): 772 to 886 s each on 16 vCPUs (AMD EPYC).", "search for the precursor's poses on the layer with the learned potential PET-MAD and D3(BJ), 2 runs (189 to 204 atoms): 1,278 to 1,615 s each on 16 vCPUs (AMD EPYC).", "search for the precursor's reaction in the layer with the learned potential PET-MAD and D3(BJ), 2 runs (189 to 204 atoms): 3,571 to 4,069 s each on 16 vCPUs (AMD EPYC).", "r²SCAN+rVV10 relaxation of a molecule in the DFT code, with the learned potential PET-MAD choosing the steps (36 atoms): 74 s on 16 vCPUs (AMD EPYC).", "r²SCAN+rVV10 single point of a molecule in the DFT code, with a search for lower electronic states (36 atoms): 57 s on 16 vCPUs (AMD EPYC).", "r²SCAN+rVV10 relaxation, with the learned potential PET-MAD choosing the steps, 13 runs (153 to 204 atoms): 67 to 2,581 s each on 16 vCPUs (AMD EPYC, Intel Xeon).", "anneals by molecular dynamics, and relaxations with a learned potential, and not DFT, 6 runs (189 to 204 atoms): 179 to 272 s each on one shared H100.", "a run of the DFT code that needed more memory, 6 runs (189 to 204 atoms): 860 to 2,247 s each on 16 vCPUs (AMD EPYC, Intel Xeon).", "r²SCAN+rVV10 single point, with a search for lower electronic states, 5 runs (189 to 204 atoms): 867 to 1,946 s each on 32 vCPUs (AMD EPYC, Intel Xeon).", "r²SCAN+rVV10 single point, with a search for lower electronic states, 6 runs (153 to 204 atoms): 1,216 to 5,134 s each on 16 vCPUs (AMD EPYC, Intel Xeon).", "r²SCAN+rVV10 search for a saddle in the DFT code, with the learned potential PET-MAD choosing the steps, 4 runs (189 to 204 atoms): 1,975 to 4,708 s each on 16 vCPUs (AMD EPYC).", "r²SCAN+rVV10 search for a saddle in the DFT code, with the learned potential PET-MAD choosing the steps (204 atoms): 2,614 s on 32 vCPUs (AMD EPYC).", "r²SCAN+rVV10 relaxation, with the learned potential PET-MAD choosing the steps, 2 runs (189 to 204 atoms): 782 to 989 s each on 32 vCPUs (AMD EPYC, Intel Xeon).", "rev-vdW-DF2 single point, with a search for lower electronic states, 2 runs (153 to 168 atoms): 537 to 598 s each on 16 vCPUs (AMD EPYC).", "optB88-vdW single point, with a search for lower electronic states, 2 runs (153 to 168 atoms): 557 to 631 s each on 16 vCPUs (AMD EPYC).", "rev-vdW-DF2 single point of a molecule in the DFT code, with a search for lower electronic states (36 atoms): 27 s on 16 vCPUs (AMD EPYC).", "optB88-vdW single point of a molecule in the DFT code, with a search for lower electronic states (36 atoms): 40 s on 16 vCPUs (Intel Xeon).", "rev-vdW-DF2 single point, with a search for lower electronic states, 4 runs (189 to 204 atoms): 497 to 1,877 s each on 32 vCPUs (AMD EPYC, Intel Xeon).", "optB88-vdW single point, with a search for lower electronic states, 4 runs (189 to 204 atoms): 526 to 1,467 s each on 32 vCPUs (AMD EPYC, Intel Xeon)."]}